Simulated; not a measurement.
{"material": "P6₃/mmc Ti₂AlC(0001) on Fm-3m HfN(100)", "family": "joints between two conductors", "design": {"substrate": "HfN", "film": "Ti2AlC", "fit": 1}, "method": "One abrupt interface between two stoichiometric slabs in vacuum, at 0 K, with the film strained to the substrate. Indices are on the axes of each space group's standard setting. Each crystal was relaxed beforehand in r²SCAN+rVV10 in VASP. The learned potential PET-MAD ranked its faces and endings, and with D3 chose the arrangement, and but for magnetic metals and some other magnets set the film's thinning and inner displacements and each slab's far face, which DFT holds as they are. r²SCAN+rVV10 in our DFT code (PAW, 480 eV, dipole correction) relaxed up to 6 Å on each side of the interface, and the same atoms of each slab alone, for up to three pairs of endings. The values are those of the pair with the highest work of separation less the cost of its two cuts, which is the potential's less what the bare slabs gain in DFT.", "check_against_measurements": {"summary": "The works were compared with published values for 30 pairs. The 6 pairs of solid elements, whose values rest on estimated surface energies, were 0.27 J/m² off (root mean square), but the 24 of a metal on a carbide, nitride or boride, mostly measured as liquid drops and then raised by 28% (the median by which the solid metals' calculated surface energies exceed their liquids' measured surface tensions), were 1.3 J/m² too high on average, and their differences hardly beat predicting none (1.15 against 1.26 J/m²). The work functions of 41 faces, nearly all of elements, were 0.31 eV off, and 0.11 eV too low on average. Works between other compounds, and the distance, are unchecked. About a fifth of the library was added after this comparison: most of its magnets, ordered alloys and semimetals, every crystal of over 24 atoms, and those with Pr, Nd or a noble gas.", "properties": {"work of separation": {"bar": "missed, with an error in a change of 1.18 J/m², against a bar of 0.45 and 1.44 for predicting no change", "least_change_taken_as_resolved": "1.45 J/m²"}, "contact potential": {"bar": "missed, with an error in a change of 0.41 eV, against a bar of 0.30 and 0.82 for predicting no change", "least_change_taken_as_resolved": "0.45 eV"}}}, "warnings": ["Nothing tests how far the two crystals would react in time, or whether this interface could be grown. Other faces, endings or oxygen contents can give very different values."], "substrate": {"formula": "HfN", "space_group": "Fm-3m", "lattice_lengths_A": [4.514, 4.514, 4.514], "face": "(100)", "cells_in_the_ending": 1, "outer_planes_before_relaxing": "HfN, HfN at 2.3 Å", "on_the_relaxed_bare_face": "each element's outermost atom lies at a depth of 0.0 Å for N and 0.2 Å for Hf", "bare_work_function_eV": 2.2}, "film": {"formula": "Ti2AlC", "space_group": "P6_3/mmc", "lattice_lengths_A": [3.052, 3.052, 13.682], "face": "(0001)", "cells_in_the_ending": 1, "outer_planes_before_relaxing": "Ti, C at 1.1 Å, Ti at 2.3 Å", "on_the_relaxed_bare_face": "each element's outermost atom lies at a depth of 0.0 Å for Ti, 1.1 Å for C and 4.5 Å for Al", "note": "The lattice lengths are the unstrained crystal's, and the bare levels the strained film's.", "bare_work_function_eV": 4.74}, "fit": "6 cells of Ti₂AlC(0001) on 5 of HfN(100), with [11-20] along [011], in 50.9 Å² and 108 atoms; the film is strained by +4.6% and +0.6% in the plane and −1.2% along its normal", "values": {"work_of_separation_J_per_m2": 2.64, "shortest_distance_across_A": 2.64, "contact_potential_eV": 2.54}, "standard_errors": {}, "definitions": {"work_of_separation_J_per_m2": "The energy to part the interface into two relaxed slabs, with the film still strained.", "shortest_distance_across_A": "The shortest distance between an atom of the substrate and one of the film.", "contact_potential_eV": "The film's work function less the substrate's, on the bare faces that join."}, "search": ["the learned potential PET-MAD, with D3's dispersion, relaxed 32 placings of 2 pairs of endings, and has a work of separation of 2.68 J/m² for this one", "HfN ends, before relaxing and in one cell of its face, in HfN, HfN at 2.3 Å", "Ti₂AlC ends, before relaxing and in one cell of its face, in Ti, C at 1.1 Å, Ti at 2.3 Å"], "other_endings": ["in the same DFT with Ti₂AlC ending in Al, Ti at 2.3 Å, which ranks 0.70 J/m² behind: contact potential +2.16 eV and work of separation 1.91 J/m², with a bare work function of 4.36 eV for Ti₂AlC and Al–N nearest across (its joined cell's furthest atom, of Al, moved 0.35 Å)"], "bonding": "shortest distance across 2.64 Å (Ti–N, the film's atom first); contacts within 1.17 times their covalent radii and 0.7 Å of both atoms' shortest: Ti–N 2.0 per nm² at 2.64 Å, Ti–Hf 21.6 per nm² at 2.97–3.58 Å", "structure": {"cell_A": [[3.192, 0.0, 0.0], [0.0, 15.96, 0.0], [0.0, 0.0, 38.4]], "symbols": "Hf N Hf N Hf N Hf N Hf N Hf N Hf N Hf N Hf N Hf N Hf N Hf N Hf N Hf N Hf N Hf N Hf N Hf N Hf N Hf N Hf N Hf N Hf N Hf N Hf N Hf N Hf N Hf N Hf N Hf N Al Ti C Ti Al Ti C Ti Al Ti C Ti Al Ti C Ti Al Ti C Ti Al Ti C Ti Al Ti C Ti Al Ti C Ti Al Ti C Ti Al Ti C Ti Al Ti C Ti Al Ti C Ti", "substrate_atoms": 60, "positions_from_the_learned_potential_A": [[1.6, 1.6, 6.93], [0.01, 15.96, 6.73], [0.0, 15.96, 9.09], [1.6, 1.6, 9.07], [1.6, 1.6, 11.34], [0.0, 0.0, 11.34], [3.19, 0.0, 13.57], [1.6, 1.6, 13.58], [1.6, 1.59, 15.82], [0.0, 15.96, 15.8], [0.0, 15.94, 17.99], [1.6, 1.53, 18.09], [1.6, 4.79, 6.93], [0.01, 3.19, 6.73], [0.0, 3.19, 9.09], [1.6, 4.79, 9.07], [1.6, 4.79, 11.34], [0.0, 3.19, 11.34], [3.19, 3.21, 13.6], [1.6, 4.79, 13.64], [1.59, 4.8, 15.94], [0.0, 3.19, 15.84], [3.18, 3.09, 18.02], [1.6, 4.76, 18.37], [1.6, 7.98, 6.93], [0.01, 6.38, 6.73], [0.0, 6.38, 9.09], [1.6, 7.98, 9.07], [1.6, 7.98, 11.34], [0.0, 6.38, 11.34], [3.19, 6.38, 13.63], [1.6, 7.97, 13.65], [1.59, 7.98, 15.94], [0.0, 6.39, 15.89], [0.01, 6.38, 18.12], [1.6, 8.02, 18.5], [1.6, 11.17, 6.93], [0.01, 9.58, 6.73], [0.0, 9.57, 9.09], [1.6, 11.17, 9.07], [1.6, 11.17, 11.34], [0.0, 9.58, 11.34], [3.19, 9.56, 13.6], [1.6, 11.17, 13.58], [1.6, 11.18, 15.83], [0.0, 9.58, 15.83], [3.19, 9.68, 18.01], [1.6, 11.24, 18.1], [1.6, 14.36, 6.93], [0.01, 12.77, 6.73], [0.0, 12.77, 9.09], [1.6, 14.36, 9.07], [1.6, 14.36, 11.34], [0.0, 12.77, 11.34], [3.19, 12.77, 13.57], [1.6, 14.36, 13.59], [1.59, 14.36, 15.83], [0.0, 12.77, 15.81], [0.0, 12.78, 17.99], [1.6, 14.36, 18.16], [1.66, 13.46, 31.67], [0.06, 14.32, 29.47], [1.65, 15.21, 28.33], [1.65, 13.43, 27.2], [0.05, 14.31, 24.98], [1.65, 13.41, 22.62], [1.65, 15.25, 21.5], [0.06, 14.37, 20.43], [0.06, 10.8, 31.67], [1.65, 11.66, 29.47], [0.06, 12.55, 28.33], [0.05, 10.77, 27.2], [1.65, 11.65, 24.98], [0.05, 10.77, 22.69], [0.05, 12.52, 21.51], [1.64, 11.53, 20.35], [1.66, 8.14, 31.67], [0.06, 9.0, 29.47], [1.65, 9.89, 28.33], [1.65, 8.11, 27.2], [0.05, 8.99, 24.98], [1.65, 8.11, 22.83], [1.65, 9.82, 21.6], [0.06, 8.84, 20.6], [0.06, 5.48, 31.67], [1.65, 6.34, 29.47], [0.06, 7.23, 28.33], [0.05, 5.45, 27.2], [1.65, 6.33, 24.98], [0.06, 5.46, 22.86], [0.05, 7.19, 21.75], [1.64, 6.35, 20.61], [1.66, 2.82, 31.67], [0.06, 3.68, 29.47], [1.65, 4.57, 28.33], [1.65, 2.79, 27.2], [0.05, 3.67, 24.98], [1.65, 2.78, 22.77], [1.66, 4.61, 21.74], [0.06, 3.87, 20.65], [0.06, 0.16, 31.67], [1.65, 1.02, 29.47], [0.06, 1.91, 28.33], [0.05, 0.13, 27.2], [1.65, 1.01, 24.98], [0.05, 0.16, 22.64], [0.05, 1.99, 21.59], [1.64, 1.2, 20.35]], "relaxed_positions_A": [[1.6, 1.6, 6.93], [0.01, 15.96, 6.73], [0.0, 15.96, 9.09], [1.6, 1.6, 9.07], [1.6, 1.6, 11.34], [0.0, 0.0, 11.34], [3.19, 0.0, 13.61], [1.6, 1.6, 13.57], [1.6, 1.6, 15.86], [0.0, 15.96, 15.92], [0.06, 15.92, 18.21], [1.63, 1.56, 18.07], [1.6, 4.79, 6.93], [0.01, 3.19, 6.73], [0.0, 3.19, 9.09], [1.6, 4.79, 9.07], [1.6, 4.79, 11.34], [0.0, 3.19, 11.34], [3.19, 3.19, 13.62], [1.6, 4.79, 13.57], [1.61, 4.79, 15.86], [0.01, 3.19, 15.95], [3.12, 3.19, 18.26], [1.63, 4.82, 18.07], [1.6, 7.98, 6.93], [0.01, 6.38, 6.73], [0.0, 6.38, 9.09], [1.6, 7.98, 9.07], [1.6, 7.98, 11.34], [0.0, 6.38, 11.34], [3.19, 6.38, 13.61], [1.6, 7.98, 13.58], [1.59, 7.98, 15.85], [0.0, 6.39, 15.92], [0.05, 6.41, 18.21], [1.54, 8.02, 18.07], [1.6, 11.17, 6.93], [0.01, 9.58, 6.73], [0.0, 9.57, 9.09], [1.6, 11.17, 9.07], [1.6, 11.17, 11.34], [0.0, 9.58, 11.34], [3.19, 9.58, 13.6], [1.59, 11.17, 13.57], [1.6, 11.17, 15.84], [-0.0, 9.58, 15.9], [3.18, 9.6, 18.17], [1.64, 11.17, 18.08], [1.6, 14.36, 6.93], [0.01, 12.77, 6.73], [0.0, 12.77, 9.09], [1.6, 14.36, 9.07], [1.6, 14.36, 11.34], [0.0, 12.77, 11.34], [3.19, 12.77, 13.6], [1.6, 14.37, 13.57], [1.59, 14.36, 15.84], [-0.0, 12.77, 15.9], [-0.03, 12.75, 18.18], [1.55, 14.33, 18.06], [2.3, 12.93, 32.1], [0.7, 13.8, 29.9], [2.3, 14.68, 28.76], [2.3, 12.91, 27.63], [0.7, 13.78, 25.41], [2.31, 12.91, 23.04], [2.33, 14.74, 21.98], [0.8, 13.92, 20.79], [0.71, 10.27, 32.1], [2.3, 11.14, 29.9], [0.7, 12.02, 28.76], [0.7, 10.25, 27.63], [2.29, 11.12, 25.41], [0.69, 10.27, 23.01], [0.68, 12.06, 21.88], [2.18, 11.16, 20.66], [2.3, 7.61, 32.1], [0.7, 8.48, 29.9], [2.3, 9.36, 28.76], [2.3, 7.59, 27.63], [0.7, 8.46, 25.41], [2.31, 7.63, 23.11], [2.31, 9.36, 21.9], [0.8, 8.4, 20.78], [0.71, 4.95, 32.1], [2.3, 5.82, 29.9], [0.7, 6.7, 28.76], [0.7, 4.93, 27.63], [2.29, 5.8, 25.41], [0.69, 4.98, 23.26], [0.7, 6.69, 22.03], [2.25, 5.72, 20.96], [2.3, 2.29, 32.1], [0.7, 3.16, 29.9], [2.3, 4.04, 28.76], [2.3, 2.27, 27.63], [0.7, 3.14, 25.41], [2.29, 2.27, 23.28], [2.28, 4.06, 22.19], [0.7, 3.19, 21.13], [0.71, -0.37, 32.1], [2.3, 0.5, 29.9], [0.7, 1.38, 28.76], [0.7, -0.39, 27.63], [2.29, 0.48, 25.41], [0.71, -0.4, 23.17], [0.67, 1.41, 22.13], [2.25, 0.62, 20.96]], "largest_force_eV_per_A": 0.062}, "run_times": ["structure search with the learned potential PET-MAD and D3 (108 atoms): 109 s on 16 vCPUs (AMD EPYC).", "r²SCAN+rVV10 relaxation of a slab in our DFT code, 6 runs (48 to 108 atoms): 67 to 1,655 s each on 16 vCPUs (AMD EPYC, Intel Xeon).", "r²SCAN+rVV10 single point of a slab in our DFT code, 5 runs (48 to 108 atoms): 30 to 767 s each on 16 vCPUs (AMD EPYC, Intel Xeon)."]}